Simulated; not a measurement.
{"formula": "K3UF7", "space_group": "I4_1/a", "property": "effective masses", "method": {"name": "r²SCAN+U without spin–orbit coupling or phonons, as the bare bands' conductivity masses, averaged over each edge's carriers at 300 K", "program": "The DFT code and BoltzTraP2 26.3.1"}, "notes": ["A carrier's mass is the harmonic mean over directions.", "The distance to the next band is the least at one k-point, among the states within 0.1 eV of the edge.", "A density-of-states mass is that of one band with both spins which would hold as many carriers.", "The moments are held in their order, which a real crystal may have lost at 300 K. Another order, even of nearly the same energy, can halve or double a heavy mass.", "Values are capped at 50 mₑ. A heavier mass is only rough, and the interpolation's noise can make it far too light.", "These masses can depend strongly on the U, and with the same U two codes differed by a quarter in one of our tests. Real carriers in such a crystal may hop as small polarons, which are left out.", "In reality an actinide's 5f bands are much changed by spin–orbit coupling and by correlation, which are left out, so the figures for any edge that is made of them are only a rough guide.", "Coordinates of k are in the reciprocal axes of the conventional cell.", "The remaining notes are on the crystal's structure and ground state.", "The ground state's moments on uranium are the spins alone, without the orbital moments that spin–orbit coupling brings. The real moments on uranium, and their order, may be quite different, or they may vanish.", "In our tests on UO₂, CeO₂ and CeF₃, the gap in r²SCAN+U was about 1 to 3 eV too narrow (against the measured gaps in Chen and Kaltsoyannis, J. Phys. Chem. C 126, 11426, 2022; Lukens et al., Chemical Science, 2023; and Itoh et al., Journal of Luminescence, 2009).", "With spin–orbit coupling a gap in r²SCAN+U is usually too narrow, so it needn't be nearer the real one than the gap without.", "r²SCAN+U can choose the wrong magnetic order, or give one to a crystal that really has none."], "caution": "Some of these results are doubtful; see the notes after them.", "values": {"electron_mass_mₑ": "over 50", "electron_masses_by_direction_mₑ": {"in the ab plane": "over 50", "along c": "over 50"}, "electron_density_of_states_mass_mₑ": 32, "effective_density_of_conduction_states_at_300_K_per_cm3": 4.5e+21, "conduction_bottom_at": "zone-boundary point k = (0.5, 0.5, 0)", "distance_to_the_next_conduction_band_of_its_spin_eV": 0.0, "distance_to_the_conduction_bottom_of_the_other_spin_eV": 0.87, "hole_mass_mₑ": "over 50", "hole_masses_by_direction_mₑ": {"in the ab plane": "over 50", "along c": "over 50"}, "hole_density_of_states_mass_mₑ": 47, "effective_density_of_valence_states_at_300_K_per_cm3": 8.1e+21, "valence_top_at": "zone-boundary point k = (0.5, 0.5, 0)", "distance_to_the_next_valence_band_of_its_spin_eV": 0.0, "distance_to_the_valence_top_of_the_other_spin_eV": "over 3"}, "structure": {"origin_choice": 2, "cell": {"a": 9.22, "c": 18.077}, "sites": [["K", "4a", 0, 0.25, 0.125], ["K", "4b", 0, 0.25, 0.625], ["K", "16f", 0.2162, 0.0064, 0.4861], ["U", "8e", 0, 0.25, 0.3543], ["F", "8e", 0, 0.25, 0.4797], ["F", "16f", 0.0077, 0.3947, 0.2541], ["F", "16f", 0.0717, 0.4779, 0.3918], ["F", "16f", 0.0725, 0.4744, 0.8975]], "relaxed_in": "r²SCAN+U (U = 1 eV on uranium)", "starting_structure": "a measured one from the Crystallography Open Database"}, "ground_state": {"method": "r²SCAN+U", "program": "dft", "energy_above_hull_meV_per_atom": 20, "magnetic_order": "ferromagnetic", "kind_of_order_is_decided_in_this_method": false}, "notes_on_the_results": {"notes": ["Electrons, whose edge lies at the zone-boundary point k = (0.5, 0.5, 0): 2100 mₑ in the ab plane and 46000 along c, with a harmonic mean of 3100. Their density-of-states mass, that of one band with both spins which would hold as many carriers as all their valleys do, is 32.0 mₑ. Four bands of one spin meet at the edge, to within 5 meV. The other spin's edge lies about 0.87 eV higher.", "Holes, whose edge lies at the zone-boundary point k = (0.5, 0.5, 0): 2200 mₑ in the ab plane and 8600 along c, with a harmonic mean of 3000. Their density-of-states mass, that of one band with both spins which would hold as many carriers as all their valleys do, is 47.0 mₑ. Four bands of one spin meet at the edge, to within 5 meV. The other spin's edge lies about 3.36 eV lower.", "The gap of these bands, 2.17 eV, is well under HSE06's, 3.77, so their edges may be other states than the real ones, or have other shapes.", "The interpolation failed our checks on a uniform k-mesh of 75 points, so these masses are from one of 1,600, with any finer points near the band edges.", "The remaining notes are on the crystal's structure and ground state.", "The magnetic order is undecided, since the lowest states are too close to rank with confidence.", "The ground state's band edges weren't searched for again with spin–orbit coupling, so its gap with that may be too wide."], "on_the_method": {"known_error": "We have no test on magnets or on bands as narrow as its electrons' and holes', whose masses depend strongly on the functional and the U, and whose real carriers often hop as small polarons."}}, "run_times": {"this_property": ["r²SCAN+U single point with band energies, 20 runs (44 atoms, 4×4×4 k-mesh, spin-polarised): from 87 s (bands at 2 k-points) to 10 min (bands at 231 k-points) on 16 vCPUs (AMD EPYC), summing to 1.7 h.", "BoltzTraP2, band interpolation and Boltzmann transport, 4 runs (44 atoms, 20 bands): from 5 s (34 irreducible k-points) to 6 s (231 irreducible k-points) on 4 vCPUs (AMD EPYC), summing to 22 s.", "Together these used 28 vCPU-hours."]}}